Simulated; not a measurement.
{"formula": "SrSiO3", "space_group": "Pna2_1", "property": "band gap under pressure", "method": {"name": "r²SCAN, from cells of slightly less and more volume with the shape and atoms relaxed, at 0 K", "program": "dft", "known_error": "In our tests of r²SCAN on nine mostly stiff crystals without moments, the gap's dE/d ln V was on average 1.0 eV from the measured one and its dE/dP 7 meV per GPa, though a soft crystal's error per GPa can be many times that."}, "notes": ["The remaining notes are on the crystal's structure and ground state.", "The gap in r²SCAN is typically 20 to 30% too narrow, by our tests."], "caution": "The crystal's structure or ground state is in some doubt; see the notes after the results.", "values": {"gap_slope_with_pressure_meV_per_GPa": 72.5, "gap_slope_with_log_volume_eV": -4.49, "least_direct_gap_slope_with_log_volume_eV": -4.49, "hydrostatic_bulk_modulus_GPa": 61.9}, "measured": ["Measured on SrSiO3 (Pm-3m): bulk modulus 211 GPa (diamond-anvil cell P-V data)."], "structure": {"cell": {"a": 6.445, "b": 11.327, "c": 4.688}, "sites": [["Sr", "4a", 0.0908, 0.1326, 0], ["Si", "4a", 0.1404, 0.4682, 0.0655], ["O", "4a", 0.0793, 0.5028, 0.3993], ["O", "4a", 0.1659, 0.0527, 0.4878], ["O", "4a", 0.2066, 0.3327, 0.037]], "relaxed_in": "r²SCAN", "starting_structure": "a calculated one from the Alexandria database"}, "ground_state": {"method": "r²SCAN", "program": "dft", "energy_above_hull_meV_per_atom": 75, "band_gap_eV": 4.97, "magnetic_order": "none"}, "notes_on_the_results": {"notes": ["With 2% less and more volume (steps of 0.02 in ln V), and the shape and atoms relaxed, the pressure changes by +1.29 and −1.19 GPa, which is a bulk modulus of 61.9 GPa. Each 1% of volume changes a by 0.28%, b by 0.25% and c by 0.47%.", "The r²SCAN gap changes by +90 meV when squeezed and by −90 meV when stretched, so dE/d ln V is −4.49 eV and dE/dP is 72.5 meV per GPa.", "The gap stays direct, so the least direct gap has nearly the same slope.", "The remaining notes are on the crystal's structure and ground state.", "The crystal lies 75 meV per atom above another structure of this formula, a measured one (COD 2006166) in space group C2/c."]}, "run_times": {"this_property": ["r²SCAN relaxation in a fixed cell, 6 runs (20 atoms, 120 k-points): from 16 s (2 steps) to 25 s (5 steps) on 16 vCPUs, summing to 2.0 min.", "r²SCAN single point with band energies, 3 runs (20 atoms, bands at 39 k-points): from 8 s to 12 s (both of those: 30 k-points) on 16 vCPUs, summing to 31 s.", "Together these used 40 vCPU-minutes."]}}